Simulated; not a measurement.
{"step": "TaCp(NH)(CO)* → TaCpN(CO)* + H*", "abbreviations": {"Cp": "cyclopentadienyl, C5H5"}, "face": "ε-TaN(10-11)", "about": "Part of a network of reactions for the thermal atomic layer deposition of TaN on itself. The slab was cut from the crystal at rev-vdW-DF2's lattice (a = 5.210, c = 2.913 Å), and is 9.2 Å thick, with its lowest 58% of atoms held and N outermost. In rev-vdW-DF2 it had the lowest surface energy of 12 endings with the film's own formula, of 4 low-index faces that aren't polar, each in its smallest cell. In rev-vdW-DF2's tests of this slab with Cl, CO and an adatom, a finer k-mesh than the energies' moved an energy of adsorption by up to 0.02 eV (0.7%), a wider cell (where the site was the same) by 0.006 eV (0.3%), and more held layers by 0.03 eV (1.1%), where the percentages are of those energies' mean size. Vibrations are taken on a rigid slab, so by the reduced mass the stretch of a bond to one of its N, other than H's, can be a quarter or more too low. The film is taken to be this form of the crystal, though it may grow in another, or be amorphous.", "method": "Plane-wave PAW DFT in our DFT code. rev-vdW-DF2 made the structures and vibrations, from starts that learned potentials proposed, and r²SCAN+rVV10, optB88-vdW and RPBE are single points on those structures. optB88-vdW is close kin to rev-vdW-DF2, so their agreement shows little, and RPBE has no dispersion, so it binds large fragments too weakly. A star marks what is adsorbed. Each fragment is alone in its cell on a clean face, where a film that grows is crowded and rough. Energies are electronic, with no zero-point energy unless they say so. The slab is Ta48N48, with its lowest 56 atoms held, in a cell of 1.12 nm² by 27.5 Å, with a dipole correction. Its k-mesh is 2×2 shifted for structures and 3×3 shifted for energies, which are extrapolated from a Gaussian smearing of 0.2 eV. Each energy had a search for lower electronic states. rev-vdW-DF2's also tested for a magnet, and the other methods have spin only where it found one. Wavenumbers are with the slab held still, so by the reduced mass the stretch of a bond to one of its atoms is too low, by up to about half where that atom is much the lighter. Reactants and products are each at their lowest found, and apart, from runs that aren't among those timed here. Atoms count as bonded within 1.22 times the sum of their covalent radii plus 0.1 Å, and hollows of different stacking aren't told apart.", "search": "The learned potential PET-MAD began 18 scans and 40 guesses with the bonds half made, and refined the lowest, which it also tried at 24 other places. Another learned potential climbed from 32 copies of the lowest tops. DFT tried 3 of the lowest paths, and a lower one may exist. Moves between sites and conformers are taken to be faster than the step. One calculator jumped between all these structures, which is the likely cause of any warning on its trajectory's energy.", "known_errors": ["Against 15 barriers of small molecules on Ru, Rh, Ir and NiAl, derived from measurements (three are those of functionals that match molecular beams, one of them RPBE), the mean absolute error was 0.41 eV (46% of the mean size) in rev-vdW-DF2, 0.50 (55%) in r²SCAN+rVV10, 0.35 (39%) in optB88-vdW and 0.16 (18%) in RPBE. On average rev-vdW-DF2 put the 7 from the gas 0.56 eV (77%) too low, the 5 splittings on the surface 0.29 eV (31%) too low and the 3 recombinations 0.28 eV (22%) too high. In rev-vdW-DF2, 29 differences between them of over 0.2 eV (0.87 on average) were 58% off, and 86% had the right sign. So rev-vdW-DF2 missed our pass mark (0.2 eV and 25%, with differences under 50% off and 85% right in sign). RPBE met it. Trends between faces are barely tested. No measured case had a halogen, a precursor or a large ligand, or was on Mo or a silicide.", "In all 26 whole reactions that were checked against tabulated enthalpies (of metal halides, carbonyls and RuO₄), all four methods put the way from the gaseous precursor to the film too far uphill, by a mean 1.6 to 1.9 eV a molecule (47% to 57% of the mean size). Their spread doesn't show this error, and how it's shared among the steps is unknown.", "A random 162 steps were searched again on PET-MAD alone, about three times as hard and from another seed. In rev-vdW-DF2 its top was over 0.1 eV lower (about 14% of a typical barrier) in 24, and that much higher in 11. Only 10 of the lower ones were converged saddles that lead to the products, and those were at most 0.5 eV lower.", "As a test of the program alone, VASP made r²SCAN+rVV10 single points on the same structures for 1099 steps of smaller fragments without spin. Its barriers differed from our DFT code's by a mean 0.004 eV (0.6% of their mean size), and by at most 0.03."], "outcome": "The top is a saddle that was converged on DFT's forces, with a negative curvature along its mode. DFT relaxations from its two sides gave the structures before and after it. Those could stop at 0.05 eV/Å, so either may be a shelf and no true minimum.", "top_above_the_reactants_eV": {"rev-vdW-DF2": 1.22, "r²SCAN+rVV10": 1.27, "optB88-vdW": 1.24, "RPBE": 1.2, "range": "0.07 eV, 6% of their mean size (0.05 eV without RPBE)"}, "reaction_energy_eV": {"rev-vdW-DF2": -0.26, "r²SCAN+rVV10": -0.29, "optB88-vdW": -0.31, "RPBE": -0.32, "range": "0.06 eV, 20% of their mean size (0.05 eV without RPBE)", "signs": "agree"}, "rates": {"about": "By transition-state theory, at kT/h over the highest in free energy of the top and the two sides, with no tunnelling, diffusion or count of equivalent paths. Where two fragments meet, a constant is per site, and is to be multiplied by both coverages. The adsorbate's atoms vibrate harmonically on a rigid slab, with imaginary modes and those under 50 cm⁻¹ raised to that, which understates the entropy of what is loosely bound.", "°C": [200, 300, 400], "forward": {"rev-vdW-DF2_zero_point_change_to_the_top_eV": -0.17, "rev-vdW-DF2_prefactor_over_the_top_at_300_°C_per_s": "1.1e+13", "log10_rate_constant_per_s": {"rev-vdW-DF2": [1.8, 3.8, 5.2], "r²SCAN+rVV10": [1.2, 3.3, 4.8], "optB88-vdW": [1.5, 3.6, 5.0], "RPBE": [2.0, 4.0, 5.4], "range": [0.8, 0.7, 0.6], "range_without_RPBE": [0.6, 0.5, 0.4]}}, "backward": {"rev-vdW-DF2_zero_point_change_to_the_top_eV": -0.05, "rev-vdW-DF2_prefactor_over_the_top_at_300_°C_per_s": "7.9e+12", "log10_rate_constant_per_s": {"rev-vdW-DF2": [-2.3, 0.4, 2.3], "r²SCAN+rVV10": [-3.3, -0.4, 1.6], "optB88-vdW": [-3.1, -0.3, 1.7], "RPBE": [-2.7, 0.1, 2.0], "range": [1.0, 0.8, 0.7], "range_without_RPBE": [1.0, 0.8, 0.7]}}}, "in_rev-vdW-DF2": {"apart": {"TaCp(NH)(CO)*": "Ta to 2 N and 4 Ta; C to 2 Ta; O to 1 Ta; N to 2 Ta", "TaCpN(CO)*": "Ta to 2 N and 4 Ta; C to 2 Ta; O to 1 Ta; N to 2 Ta", "H*": "H to 2 Ta"}, "along_the_path": {"before": {"eV_against_the_top_on_the_structures_mesh": -1.08, "parting_N14–H15_Å": 1.02, "bonded": "Ta to 2 N and 3 Ta; C to 2 Ta; O to 1 Ta; N to 1 Ta"}, "top": {"eV_against_the_top_on_the_structures_mesh": 0.0, "parting_N14–H15_Å": 1.36, "bonded": "Ta to 2 N and 4 Ta; C to 2 Ta; O to 1 Ta; N to 2 Ta; H to 2 Ta"}, "after": {"eV_against_the_top_on_the_structures_mesh": -1.04, "parting_N14–H15_Å": 2.38, "bonded": "Ta to 2 N and 3 Ta; C to 2 Ta; O to 1 Ta; N to 2 Ta; H to 2 Ta"}}, "at_the_top": {"bonds_to_the_slab_Å": {"Ta1–N(s)": [2.06, 2.31], "Ta1–Ta(s)": [2.91, 3.16, 3.25, 3.54], "C12–Ta(s)": [2.2, 2.25], "O13–Ta(s)": [2.05], "N14–Ta(s)": [2.12, 2.15], "H15–Ta(s)": [1.93, 2.24]}, "own_bonds_Å": {"Ta1–C2": 2.4, "Ta1–C4": 2.42, "C2–C4": 1.43, "Ta1–C6": 2.45, "C4–C6": 1.42, "Ta1–C8": 2.44, "C6–C8": 1.42, "Ta1–C10": 2.42, "C2–C10": 1.43, "C8–C10": 1.42, "Ta1–C12": 2.13, "C12–O13": 1.34, "Ta1–N14": 2.1}, "bader_charge_e": -1.23, "bader_charges_e": {"Ta1": 2.02, "C2": -0.15, "C4": -0.15, "C6": -0.11, "C8": -0.17, "C10": -0.13, "C12": -0.37, "O13": -1.09, "N14": -1.38}, "work_function_eV": {"clean": 4.28, "with_it": 4.0}, "d_band_centre_of_the_bonded_atoms_when_clean_eV": 0.94, "largest_move_of_a_slab_atom_Å": 0.17, "wavenumbers_cm-1": "1409i 49 64 85 108 139 152 183 284 290 311 313 334 452 470 472 517 597 601 668 803 812 825 830 834 896 901 912 1002 1007 1050 1058 1118 1122 1248 1353 1360 1420 1426 1475 3133 3135 3149 3160 3165", "structure_Å": "Ta1 0.00 0.00 1.25; C2 -1.42 -0.07 3.20; H3 -2.49 -0.04 3.03; C4 -0.59 -1.24 3.25; H5 -0.93 -2.27 3.14; C6 0.74 -0.81 3.45; H7 1.62 -1.46 3.47; C8 0.76 0.61 3.49; H9 1.65 1.23 3.60; C10 -0.58 1.07 3.35; H11 -0.91 2.10 3.32; C12 -1.54 1.36 0.69; O13 -2.60 1.92 1.31; N14 1.63 -1.21 0.72; H15 2.94 -1.50 0.50; Ta(s) -1.46 0.22 -1.25; Ta(s) 0.58 -2.35 -0.78; Ta(s) 0.47 2.82 -0.83; N(s) 0.57 0.77 -0.85; Ta(s) 2.73 0.13 -0.49; N(s) -1.04 -1.41 0.16; Ta(s) -2.60 2.87 -0.51; Ta(s) 4.01 -2.40 -1.26"}}, "run_times": ["a search for a fragment's poses with the learned potential PET-MAD (111 atoms): 1,111 s on 16 vCPUs (AMD EPYC).", "a search for a step's saddles with the learned potential PET-MAD (111 atoms): 980 s on 16 vCPUs (AMD EPYC).", "rev-vdW-DF2 search for a saddle and its ends in our DFT code, with the learned potential PET-MAD choosing the steps, 2 runs (111 atoms): 1,264 to 1,831 s each on 16 vCPUs (AMD EPYC, Intel Xeon).", "rev-vdW-DF2 relaxation of a slab in our DFT code (96 atoms): 72 s on 16 vCPUs (AMD EPYC).", "rev-vdW-DF2 single point on a slab in our DFT code, with a search for lower electronic states, 3 runs (96 to 111 atoms): 88 to 775 s each on 16 vCPUs (AMD EPYC, Intel Xeon).", "r²SCAN+rVV10 single point on a slab in our DFT code, with a search for lower electronic states, 2 runs (96 to 111 atoms): 280 to 393 s each on 16 vCPUs (AMD EPYC).", "optB88-vdW single point on a slab in our DFT code, with a search for lower electronic states, 2 runs (96 to 111 atoms): 127 to 402 s each on 16 vCPUs (Intel Xeon).", "RPBE single point on a slab in our DFT code, with a search for lower electronic states, 2 runs (96 to 111 atoms): 103 to 136 s each on 16 vCPUs (Intel Xeon).", "searches for saddles and their ends with a learned potential, and not DFT (111 atoms): 22 s on one shared H100.", "rev-vdW-DF2 force constants of an adsorbate by finite differences in our DFT code, 3 runs (111 atoms): 994 to 1,084 s each on 16 vCPUs (AMD EPYC, Intel Xeon)."]}